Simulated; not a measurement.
{"formula": "MnRu", "space_group": "Pm-3m", "property": "surface energy and work function", "of": {"face": "(1 1 1)", "terminations": ["Ru, with Mn at 0.86 Å beneath it as cut", "Mn, with Ru at 0.86 Å beneath it as cut"]}, "method": {"name": "r²SCAN on a slab", "program": "dft", "known_error": "In our r²SCAN tests on four faces of Fe and Ni, work functions were 0.25 to 1.0 eV too low, and Fe's mean surface energy matched measurement; other magnets' are untested."}, "notes": ["The slab was started in the crystal's magnetic order, and no other was tried at the face.", "The surface stress is rough: in our test on one face of a metal, it went from 0.8 to 1.9 N/m with the mesh and the thickness.", "The moments are sizes, for each element's outermost atoms, however deep those lie. Each is within a sphere whose radius is about 0.4 of its atom's shortest bond, so a change in that bond at the face changes the value by that alone.", "The cut breaks 38.7 Mn–Ru (2.59 Å), 19.3 Mn–Mn (2.99 Å) and 19.3 Ru–Ru (2.99 Å) bonds per nm², for the two new faces together.", "The slab's two sides differ, so its energy and stress are their means, and any pair of numbers is in the order of the terminations.", "The slab is bare and stoichiometric. A learned potential (PET-OMat) chose its cut and starting positions, from which r²SCAN relaxed it, with its middle held. A reconstruction may have been missed, and no other thickness was tried.", "The remaining notes are on the crystal's structure and ground state.", "r²SCAN can give a metal moments that are too large, or that the real one lacks, and can choose the wrong order.", "r²SCAN's large moments on Mn made several metals' volumes over 5% too large in our tests."], "structure": {"cell": {"a": 2.994}, "sites": [["Mn", "1a", 0, 0, 0], ["Ru", "1b", 0.5, 0.5, 0.5]], "relaxed_in": "r²SCAN", "starting_structure": "a calculated one from the Open Quantum Materials Database", "slab": {"atoms": 14, "thickness_A": 12.1, "surface_cell": {"a": 4.23, "b": 4.23, "gamma": 60.0}}}, "values": {"mean_surface_energy_J_per_m2": 2.87, "work_function_eV": [3.96, 3.91], "mean_tensile_surface_stress_averaged_over_directions_N_per_m": 1.7, "outer_atoms_move_out_from_slab_middle_A": [{"Ru": -0.19}, {"Mn": -0.01}], "moment_within_spheres_of_topmost_atoms_μB": [{"Mn": 3.56}, {"Mn": 4.04}], "their_moment_within_spheres_in_the_crystal_μB": [{"Mn": 3.41}, {"Mn": 3.41}]}, "ground_state": {"method": "r²SCAN", "program": "dft", "energy_above_hull_meV_per_atom": 0, "magnetic_order": "ferromagnetic"}, "notes_on_the_results": {"notes": ["Another cut of this face gives 2.74 J/m²."]}, "run_times": {"this_property": ["The learned potential PET-OMat, first guess at the structure, which DFT may not use (2 atoms): 6 s on 4 vCPUs (AMD EPYC).", "The learned potential PET-OMat, screening and relaxations of candidate slabs, 3 runs (at most 96 atoms): from 15 s (1 face) to 53 s (7 faces) on 16 vCPUs, summing to 86 s.", "r²SCAN relaxation in a fixed cell, 4 runs (spin-polarised, cell with vacuum): from 23 s (14 atoms, 117 k-points, 6 steps) to 94 s (14 atoms, 81 k-points, 5 steps) on 16 vCPUs, summing to 4.1 min.", "r²SCAN single point, 4 runs (spin-polarised, cell with vacuum): from 28 s (14 atoms, 247 k-points) to 2.2 min (28 atoms, 104 k-points) on 16 vCPUs (Intel Xeon), summing to 4.0 min.", "r²SCAN single point, 4 runs (spin-polarised): from 17 s (2 atoms, 7,942 k-points) to 96 s (4 atoms, 3,952 k-points) on 4 vCPUs (Intel Xeon), summing to 3.6 min.", "Together these used 2.8 vCPU-hours.", "These runs were for 4 cuts of its faces together."]}}